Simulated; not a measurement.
{"series": "on α-cristobalite SiO₂(101) with 4.9 single silanols per nm²: first a precursor of Si binds at O–H and loses H as H₂; and in this step O₃ enters the grafted atom's bond to H", "what_changes": "the rest of the precursor", "about": "These values are gathered from the members' own records, and the series may have further members that aren't given here. A pair of members is compared in the methods that have both. The methods disagree on it if two put it in opposite orders, each by more than any stated margin, and it's otherwise too close to tell if one is within that margin. Signs are counted likewise. A percentage is null where the mean size is within the margin. Agreement between methods doesn't show that they're right.", "quantities": [{"quantity": "the barrier from the lowest earlier minimum on the surface to the saddle, in eV", "methods_and_checks": ["Plane-wave PAW DFT on slabs in the DFT code, with no zero-point terms. A learned potential proposed the structures, r²SCAN+rVV10 converged them, and any other method is a single point on those. This sort of step hasn't been checked against measurements. Where 17 of our saddles' energies from the gas were set against experiments, mostly for small molecules on silicon and metals, r²SCAN+rVV10 was off by 0.38 eV on average (70% of their mean size), and too low in 16. On the same structures the error was 0.30 eV (55%) in rev-vdW-DF2, 0.28 eV (51%) in RPBE. RPBE has no dispersion term, so can put a state that dispersion binds, as it does a large adsorbed molecule, far too high. The methods' agreement is therefore also counted without it. A value “on a cluster” is a hybrid's on the slab, corrected to the named method on a cluster that is cut from it, and so isn't independent of that hybrid's."], "members": [{"member": "SiH₂Me₂", "note": "Its own record lists a doubt.", "r²SCAN+rVV10": 0.06, "HSE06-D3(BJ)": 0.2, "rev-vdW-DF2": -0.01, "RPBE": 0.05, "ωB97M-V": 0.46}, {"member": "SiH₃Me", "note": "Its own record lists a doubt.", "r²SCAN+rVV10": 0.22, "HSE06-D3(BJ)": 0.32, "rev-vdW-DF2": 0.17, "RPBE": 0.18, "ωB97M-V": 0.61}], "agreement": {"margin": 0.03, "all methods but RPBE": {"on_each_member's_sign": {"agree": 1, "disagree": 0, "too_close_to_tell": 1}, "on_each_pair's_order": {"agree": 1, "disagree": 0}}, "all methods": {"on_each_member's_sign": {"agree": 1, "disagree": 0, "too_close_to_tell": 1}, "on_each_pair's_order": {"agree": 1, "disagree": 0}}, "HSE06-D3(BJ) against r²SCAN+rVV10": {"on_each_member's_sign": {"agree": 2, "disagree": 0}, "on_each_pair's_order": {"agree": 1, "disagree": 0}, "mean_difference": 0.12, "mean_absolute_difference_as_percent_of_the_mean_size": 85.7, "mean_absolute_difference_in_changes_between_members_as_percent_of_their_mean_size": 25.0}, "rev-vdW-DF2 against r²SCAN+rVV10": {"on_each_member's_sign": {"agree": 1, "disagree": 0, "too_close_to_tell": 1}, "on_each_pair's_order": {"agree": 1, "disagree": 0}, "mean_difference": -0.06, "mean_absolute_difference_as_percent_of_the_mean_size": 42.9, "mean_absolute_difference_in_changes_between_members_as_percent_of_their_mean_size": 12.5}, "ωB97M-V against r²SCAN+rVV10": {"on_each_member's_sign": {"agree": 2, "disagree": 0}, "on_each_pair's_order": {"agree": 1, "disagree": 0}, "mean_difference": 0.395, "mean_absolute_difference_as_percent_of_the_mean_size": 282.1, "mean_absolute_difference_in_changes_between_members_as_percent_of_their_mean_size": 6.3}, "RPBE against r²SCAN+rVV10": {"on_each_member's_sign": {"agree": 2, "disagree": 0}, "on_each_pair's_order": {"agree": 1, "disagree": 0}, "mean_difference": -0.025, "mean_absolute_difference_as_percent_of_the_mean_size": 17.9, "mean_absolute_difference_in_changes_between_members_as_percent_of_their_mean_size": 18.8}}}, {"quantity": "the largest rise on the whole way from the reactants to the products, any desorption included, in eV", "methods_and_checks": ["Plane-wave PAW DFT on slabs in the DFT code, with no zero-point terms. A learned potential proposed the structures, r²SCAN+rVV10 converged them, and any other method is a single point on those. This sort of step hasn't been checked against measurements. Where 17 of our saddles' energies from the gas were set against experiments, mostly for small molecules on silicon and metals, r²SCAN+rVV10 was off by 0.38 eV on average (70% of their mean size), and too low in 16. On the same structures the error was 0.30 eV (55%) in rev-vdW-DF2, 0.28 eV (51%) in RPBE. RPBE has no dispersion term, so can put a state that dispersion binds, as it does a large adsorbed molecule, far too high. The methods' agreement is therefore also counted without it. A value “on a cluster” is a hybrid's on the slab, corrected to the named method on a cluster that is cut from it, and so isn't independent of that hybrid's."], "members": [{"member": "SiH₂Me₂", "note": "Its own record lists a doubt.", "r²SCAN+rVV10": 0.06, "HSE06-D3(BJ)": 0.2, "rev-vdW-DF2": 0.0, "RPBE": 0.09, "ωB97M-V": 0.46}, {"member": "SiH₃Me", "note": "Its own record lists a doubt.", "r²SCAN+rVV10": 0.22, "HSE06-D3(BJ)": 0.32, "rev-vdW-DF2": 0.17, "RPBE": 0.25, "ωB97M-V": 0.61}], "agreement": {"margin": 0.03, "all methods but RPBE": {"on_each_member's_sign": {"agree": 1, "disagree": 0, "too_close_to_tell": 1}, "on_each_pair's_order": {"agree": 1, "disagree": 0}}, "all methods": {"on_each_member's_sign": {"agree": 1, "disagree": 0, "too_close_to_tell": 1}, "on_each_pair's_order": {"agree": 1, "disagree": 0}}, "HSE06-D3(BJ) against r²SCAN+rVV10": {"on_each_member's_sign": {"agree": 2, "disagree": 0}, "on_each_pair's_order": {"agree": 1, "disagree": 0}, "mean_difference": 0.12, "mean_absolute_difference_as_percent_of_the_mean_size": 85.7, "mean_absolute_difference_in_changes_between_members_as_percent_of_their_mean_size": 25.0}, "rev-vdW-DF2 against r²SCAN+rVV10": {"on_each_member's_sign": {"agree": 1, "disagree": 0, "too_close_to_tell": 1}, "on_each_pair's_order": {"agree": 1, "disagree": 0}, "mean_difference": -0.055, "mean_absolute_difference_as_percent_of_the_mean_size": 39.3, "mean_absolute_difference_in_changes_between_members_as_percent_of_their_mean_size": 6.3}, "ωB97M-V against r²SCAN+rVV10": {"on_each_member's_sign": {"agree": 2, "disagree": 0}, "on_each_pair's_order": {"agree": 1, "disagree": 0}, "mean_difference": 0.395, "mean_absolute_difference_as_percent_of_the_mean_size": 282.1, "mean_absolute_difference_in_changes_between_members_as_percent_of_their_mean_size": 6.3}, "RPBE against r²SCAN+rVV10": {"on_each_member's_sign": {"agree": 2, "disagree": 0}, "on_each_pair's_order": {"agree": 1, "disagree": 0}, "mean_difference": 0.03, "mean_absolute_difference_as_percent_of_the_mean_size": 21.4, "mean_absolute_difference_in_changes_between_members_as_percent_of_their_mean_size": 0.0}}}, {"quantity": "the saddle's energy from the gas, in eV", "methods_and_checks": ["Plane-wave PAW DFT on slabs in the DFT code, with no zero-point terms. A learned potential proposed the structures, r²SCAN+rVV10 converged them, and any other method is a single point on those. This sort of step hasn't been checked against measurements. Where 17 of our saddles' energies from the gas were set against experiments, mostly for small molecules on silicon and metals, r²SCAN+rVV10 was off by 0.38 eV on average (70% of their mean size), and too low in 16. On the same structures the error was 0.30 eV (55%) in rev-vdW-DF2, 0.28 eV (51%) in RPBE. RPBE has no dispersion term, so can put a state that dispersion binds, as it does a large adsorbed molecule, far too high. The methods' agreement is therefore also counted without it. A value “on a cluster” is a hybrid's on the slab, corrected to the named method on a cluster that is cut from it, and so isn't independent of that hybrid's."], "members": [{"member": "SiH₂Me₂", "note": "Its own record lists a doubt.", "r²SCAN+rVV10": -0.31, "HSE06-D3(BJ)": -0.07, "rev-vdW-DF2": -0.31, "RPBE": 0.08, "ωB97M-V": 0.14}, {"member": "SiH₃Me", "note": "Its own record lists a doubt.", "r²SCAN+rVV10": -0.16, "HSE06-D3(BJ)": 0.05, "rev-vdW-DF2": -0.13, "RPBE": 0.25, "ωB97M-V": 0.29}], "agreement": {"margin": 0.03, "all methods but RPBE": {"on_each_member's_sign": {"agree": 0, "disagree": 2}, "on_each_pair's_order": {"agree": 1, "disagree": 0}}, "all methods": {"on_each_member's_sign": {"agree": 0, "disagree": 2}, "on_each_pair's_order": {"agree": 1, "disagree": 0}}, "HSE06-D3(BJ) against r²SCAN+rVV10": {"on_each_member's_sign": {"agree": 1, "disagree": 1}, "on_each_pair's_order": {"agree": 1, "disagree": 0}, "mean_difference": 0.225, "mean_absolute_difference_as_percent_of_the_mean_size": 95.7, "mean_absolute_difference_in_changes_between_members_as_percent_of_their_mean_size": 20.0}, "rev-vdW-DF2 against r²SCAN+rVV10": {"on_each_member's_sign": {"agree": 2, "disagree": 0}, "on_each_pair's_order": {"agree": 1, "disagree": 0}, "mean_difference": 0.015, "mean_absolute_difference_as_percent_of_the_mean_size": 6.4, "mean_absolute_difference_in_changes_between_members_as_percent_of_their_mean_size": 20.0}, "ωB97M-V against r²SCAN+rVV10": {"on_each_member's_sign": {"agree": 0, "disagree": 2}, "on_each_pair's_order": {"agree": 1, "disagree": 0}, "mean_difference": 0.45, "mean_absolute_difference_as_percent_of_the_mean_size": 191.5, "mean_absolute_difference_in_changes_between_members_as_percent_of_their_mean_size": 0.0}, "RPBE against r²SCAN+rVV10": {"on_each_member's_sign": {"agree": 0, "disagree": 2}, "on_each_pair's_order": {"agree": 1, "disagree": 0}, "mean_difference": 0.4, "mean_absolute_difference_as_percent_of_the_mean_size": 170.2, "mean_absolute_difference_in_changes_between_members_as_percent_of_their_mean_size": 13.3}}}, {"quantity": "the adsorption energy, in eV", "methods_and_checks": ["Plane-wave PAW DFT on slabs in the DFT code, with no zero-point terms. A learned potential proposed the structures, r²SCAN+rVV10 converged them, and any other method is a single point on those. This sort of step hasn't been checked against measurements. Where 17 of our saddles' energies from the gas were set against experiments, mostly for small molecules on silicon and metals, r²SCAN+rVV10 was off by 0.38 eV on average (70% of their mean size), and too low in 16. On the same structures the error was 0.30 eV (55%) in rev-vdW-DF2, 0.28 eV (51%) in RPBE. RPBE has no dispersion term, so can put a state that dispersion binds, as it does a large adsorbed molecule, far too high. The methods' agreement is therefore also counted without it. A value “on a cluster” is a hybrid's on the slab, corrected to the named method on a cluster that is cut from it, and so isn't independent of that hybrid's."], "members": [{"member": "SiH₂Me₂", "note": "Its own record lists a doubt.", "r²SCAN+rVV10": -0.38, "HSE06-D3(BJ)": -0.26, "rev-vdW-DF2": -0.3, "RPBE": 0.09, "ωB97M-V": -0.32}, {"member": "SiH₃Me", "note": "Its own record lists a doubt.", "r²SCAN+rVV10": -0.38, "HSE06-D3(BJ)": -0.27, "rev-vdW-DF2": -0.3, "RPBE": 0.07, "ωB97M-V": -0.32}], "agreement": {"margin": 0.03, "all methods but RPBE": {"on_each_member's_sign": {"agree": 2, "disagree": 0}, "on_each_pair's_order": {"agree": 0, "disagree": 0, "too_close_to_tell": 1}}, "all methods": {"on_each_member's_sign": {"agree": 0, "disagree": 2}, "on_each_pair's_order": {"agree": 0, "disagree": 0, "too_close_to_tell": 1}}, "HSE06-D3(BJ) against r²SCAN+rVV10": {"on_each_member's_sign": {"agree": 2, "disagree": 0}, "on_each_pair's_order": {"agree": 0, "disagree": 0, "too_close_to_tell": 1}, "mean_difference": 0.115, "mean_absolute_difference_as_percent_of_the_mean_size": 30.3, "mean_absolute_difference_in_changes_between_members_as_percent_of_their_mean_size": null}, "rev-vdW-DF2 against r²SCAN+rVV10": {"on_each_member's_sign": {"agree": 2, "disagree": 0}, "on_each_pair's_order": {"agree": 0, "disagree": 0, "too_close_to_tell": 1}, "mean_difference": 0.08, "mean_absolute_difference_as_percent_of_the_mean_size": 21.1, "mean_absolute_difference_in_changes_between_members_as_percent_of_their_mean_size": null}, "ωB97M-V against r²SCAN+rVV10": {"on_each_member's_sign": {"agree": 2, "disagree": 0}, "on_each_pair's_order": {"agree": 0, "disagree": 0, "too_close_to_tell": 1}, "mean_difference": 0.06, "mean_absolute_difference_as_percent_of_the_mean_size": 15.8, "mean_absolute_difference_in_changes_between_members_as_percent_of_their_mean_size": null}, "RPBE against r²SCAN+rVV10": {"on_each_member's_sign": {"agree": 0, "disagree": 2}, "on_each_pair's_order": {"agree": 0, "disagree": 0, "too_close_to_tell": 1}, "mean_difference": 0.46, "mean_absolute_difference_as_percent_of_the_mean_size": 121.1, "mean_absolute_difference_in_changes_between_members_as_percent_of_their_mean_size": null}}}, {"quantity": "the reaction energy, in eV", "methods_and_checks": ["Plane-wave PAW DFT on slabs in the DFT code, with no zero-point terms. A learned potential proposed the structures, r²SCAN+rVV10 converged them, and any other method is a single point on those. This sort of step hasn't been checked against measurements. Where 17 of our saddles' energies from the gas were set against experiments, mostly for small molecules on silicon and metals, r²SCAN+rVV10 was off by 0.38 eV on average (70% of their mean size), and too low in 16. On the same structures the error was 0.30 eV (55%) in rev-vdW-DF2, 0.28 eV (51%) in RPBE. RPBE has no dispersion term, so can put a state that dispersion binds, as it does a large adsorbed molecule, far too high. The methods' agreement is therefore also counted without it. A value “on a cluster” is a hybrid's on the slab, corrected to the named method on a cluster that is cut from it, and so isn't independent of that hybrid's."], "members": [{"member": "SiH₂Me₂", "note": "Its own record lists a doubt.", "r²SCAN+rVV10": -4.09, "HSE06-D3(BJ)": -4.05, "rev-vdW-DF2": -3.69, "RPBE": -3.07, "ωB97M-V": -4.32}, {"member": "SiH₃Me", "note": "Its own record lists a doubt.", "r²SCAN+rVV10": -4.06, "HSE06-D3(BJ)": -4.02, "rev-vdW-DF2": -3.66, "RPBE": -3.01, "ωB97M-V": -4.29}], "agreement": {"margin": 0.03, "all methods but RPBE": {"on_each_member's_sign": {"agree": 2, "disagree": 0}, "on_each_pair's_order": {"agree": 0, "disagree": 0, "too_close_to_tell": 1}}, "all methods": {"on_each_member's_sign": {"agree": 2, "disagree": 0}, "on_each_pair's_order": {"agree": 0, "disagree": 0, "too_close_to_tell": 1}}, "HSE06-D3(BJ) against r²SCAN+rVV10": {"on_each_member's_sign": {"agree": 2, "disagree": 0}, "on_each_pair's_order": {"agree": 0, "disagree": 0, "too_close_to_tell": 1}, "mean_difference": 0.04, "mean_absolute_difference_as_percent_of_the_mean_size": 1.0, "mean_absolute_difference_in_changes_between_members_as_percent_of_their_mean_size": 0.0}, "rev-vdW-DF2 against r²SCAN+rVV10": {"on_each_member's_sign": {"agree": 2, "disagree": 0}, "on_each_pair's_order": {"agree": 0, "disagree": 0, "too_close_to_tell": 1}, "mean_difference": 0.4, "mean_absolute_difference_as_percent_of_the_mean_size": 9.8, "mean_absolute_difference_in_changes_between_members_as_percent_of_their_mean_size": 0.0}, "ωB97M-V against r²SCAN+rVV10": {"on_each_member's_sign": {"agree": 2, "disagree": 0}, "on_each_pair's_order": {"agree": 0, "disagree": 0, "too_close_to_tell": 1}, "mean_difference": -0.23, "mean_absolute_difference_as_percent_of_the_mean_size": 5.6, "mean_absolute_difference_in_changes_between_members_as_percent_of_their_mean_size": 0.0}, "RPBE against r²SCAN+rVV10": {"on_each_member's_sign": {"agree": 2, "disagree": 0}, "on_each_pair's_order": {"agree": 0, "disagree": 0, "too_close_to_tell": 1}, "mean_difference": 1.03, "mean_absolute_difference_as_percent_of_the_mean_size": 25.4, "mean_absolute_difference_in_changes_between_members_as_percent_of_their_mean_size": 100.0}}}]}